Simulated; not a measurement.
{"fragment": "SiH2CH3", "formula": "SiCH5", "covered_by": "Si*, 14 in the cell, or 13.4 a nm²", "face": "δ-Ni₂Si(100)", "about": "Part of a network of reactions for the thermal atomic layer deposition of Ni2Si on itself. The slab was cut from the crystal at rev-vdW-DF2's lattice (a = 5.016, b = 3.715, c = 7.040 Å), and is 6.9 Å thick, with its lowest 44% of atoms held and Ni outermost. In rev-vdW-DF2 it had the lowest surface energy, by only 1 to 3%, of 57 endings of 9 low-index faces that aren't polar, each in its smallest cell, at chemical potentials midway between those of the film's equilibria with its two neighbouring solids. In rev-vdW-DF2's tests of this slab with Cl, CO and an adatom, a finer k-mesh than the energies' moved an energy of adsorption by up to 0.007 eV (0.5%), a wider cell (where the site was the same) by 0.009 eV (0.7%), and more held layers by 0.07 eV (5.0%), where the percentages are of those energies' mean size. The film is taken to be this form of the crystal, though it may grow in another, or be amorphous.", "method": "Plane-wave PAW DFT in our DFT code. rev-vdW-DF2 made the structures and vibrations, from starts that learned potentials proposed, and r²SCAN+rVV10, optB88-vdW and RPBE are single points on those structures. optB88-vdW is close kin to rev-vdW-DF2, so their agreement shows little. RPBE has no dispersion, so it binds large fragments too weakly, to the slab and to each other. A star marks what is adsorbed. Energies are electronic, with no zero-point energy unless they say so. PET-MAD ran with D3 dispersion. The slab is Ni48Si24, with its lowest 32 atoms held, in a cell of 1.05 nm² by 25 Å, with a dipole correction. Its k-mesh is 2×2 shifted for structures and 3×3 for energies, which are extrapolated from a Gaussian smearing of 0.2 eV. Each energy had a search for lower electronic states. rev-vdW-DF2's also tested for a magnet, and the other methods have spin only where it found one. In a bond or a structure the slab's atoms are marked (s) and the layer's (l), and z is from the slab's highest atom under the layer alone. Atoms count as bonded within 1.22 times the sum of their covalent radii plus 0.1 Å, and hollows of different stacking aren't told apart. Wavenumbers are with the slab held still, so by the reduced mass the stretch of a bond to one of its atoms is too low, by up to about half where that atom is much the lighter. The layer is held still too, so the stretch of a heavy atom's bond to one of its light atoms can be several times too low. The layer serves as the surface. Its atoms stay near their places in the lowest arrangement found in which all touch the slab, and none of the slab's moves by over about 1.8 Å. Each energy is taken against that layer alone. Whatever the equation names is added to the whole layer. Whether such a layer would form, or last at a process's temperature, isn't tested here.", "the_layer_alone_in_rev-vdW-DF2": {"copies_by_their_bonds": {"Si to 2 Ni": 4, "Si to 3 Ni and 2 Si": 4, "Si to 2 Ni and 1 Si": 2, "Si to 3 Ni and 1 Si": 2, "Si to 1 Ni": 2}, "contacts_of_bonding_length_between_copies": {"Si–Si": 18}}, "known_errors": ["Against 9 binding energies of H, O and small molecules on Ru, Rh and Ir, derived from measurements, the mean absolute error was 0.33 eV (29% of the mean size) in rev-vdW-DF2, 0.49 (43%) in r²SCAN+rVV10, 0.33 (29%) in optB88-vdW and 0.29 (25%) in RPBE. In rev-vdW-DF2, all of them were too strong. RPBE's error is mostly that of NH₃ and two alkanes, which it binds too weakly or not at all. In rev-vdW-DF2, 7 differences between them of over 0.2 eV (0.61 on average) were 25% off, and 100% had the right sign. So rev-vdW-DF2 missed our pass mark (0.2 eV and 25%, with differences under 50% off and 85% right in sign). Trends between faces are barely tested. No measured case had a halogen, a precursor or a large ligand, or was on Mo or a compound.", "That check is of clean faces. Among spectators only two values were checked, water's binding among O on Ru and CO's barrier to burning among O on Rh (with 0.44 of a layer, against the measured 0.5), and the mean absolute error was 0.18 eV (20% of the mean size) in rev-vdW-DF2, 0.33 (37%) in r²SCAN+rVV10, 0.18 (21%) in optB88-vdW and 0.27 (30%) in RPBE. These are too few for a pass.", "A lower arrangement may exist. A fragment that is no step's reactant has seldom had such a start.", "Of 161 random states and tops on covered faces, a search twice as long from another seed found one lower by over 0.1 eV for 29 (18%), by 1.12 eV at most, and only a higher one for 25. It found one for 1 of the 2 that had none.", "In 14 random cases with no spin in the narrower cells, VASP's r²SCAN+rVV10 gave the saddles' heights over their two ends within 0.008 eV of this program's on average (1.0% of their mean size), and 0.04 eV at worst."], "search": "The learned potential PET-MAD relaxed 40 starts, and then 16 changes to the lowest. Another learned potential relaxed the lowest again, with more starts. DFT relaxed 2 of the proposed structures.", "reaction": "CH4(g) + SiH4(g) → SiH2CH3* + 1.5 H2(g)", "its_energy_eV": {"covered": {"rev-vdW-DF2": -0.76, "r²SCAN+rVV10": -1.0, "optB88-vdW": -0.75, "RPBE": -0.18, "range": "0.82 eV, 122% of their mean size (0.25 eV without RPBE)", "signs": "agree"}, "clean": {"rev-vdW-DF2": -1.74, "r²SCAN+rVV10": -2.05, "optB88-vdW": -1.53, "RPBE": -0.94}}, "rise_from_the_clean_face_eV": {"rev-vdW-DF2": 0.98, "r²SCAN+rVV10": 1.05, "optB88-vdW": 0.78, "RPBE": 0.76, "range": "0.29 eV, 32% of their mean size (0.27 eV without RPBE)", "signs": "agree"}, "in_rev-vdW-DF2": {"bonded": "Si to 1 Si", "bonded_on_the_clean_face": "Si to 3 Ni; H to 1 Ni (×2)", "bonds_to_the_slab_Å": {"Si5–Si(l)": [2.36]}, "own_bonds_Å": {"C1–H2": 1.1, "C1–H3": 1.1, "C1–H4": 1.1, "C1–Si5": 1.89, "Si5–H6": 1.5, "Si5–H7": 1.5}, "bader_charge_e": 0.15, "bader_charges_e": {"C1": -0.71, "H2": 0.02, "H3": 0.01, "H4": 0.02, "Si5": 2.12, "H6": -0.66, "H7": -0.65}, "work_function_eV": {"the_layer_alone": 4.92, "with_it": 4.58}, "wavenumbers_cm-1": "36 52 94 142 156 284 427 577 647 680 834 853 908 1233 1398 1401 2121 2138 2935 3008 3016", "structure_Å": "C1 0.00 0.00 4.00; H2 0.35 -0.01 5.04; H3 0.88 -0.07 3.34; H4 -0.49 0.97 3.81; Si5 -1.19 -1.43 3.70; H6 -0.51 -2.75 3.92; H7 -2.36 -1.34 4.63; Si(l) -2.08 -1.29 1.52"}, "doubts": ["Some of these results are doubtful; see the notes after them."], "notes_on_the_results": {"doubts": ["SiH2CH3* moves an atom of the slab or the layer by 0.85 Å, so it doesn't simply lie on the face as that was cut."]}, "run_times": ["a search for a fragment's layers with the learned potential PET-MAD (97 atoms): 3,870 s on 16 vCPUs (AMD EPYC).", "anneals by molecular dynamics, and relaxations with a learned potential, and not DFT (86 atoms): 100 s on one shared H100.", "relaxations with a learned potential, and not DFT, 2 runs (86 to 93 atoms): 1 to 6 s each on one shared H100.", "rev-vdW-DF2 relaxation of a slab in our DFT code, 7 runs (86 to 93 atoms): 53 to 170 s each on 16 vCPUs (AMD EPYC).", "rev-vdW-DF2 single point on a slab in our DFT code, with a search for lower electronic states, 4 runs (86 to 93 atoms): 45 to 1,853 s each on 16 vCPUs (AMD EPYC, Intel Xeon).", "a search for a fragment's poses with the learned potential PET-MAD (93 atoms): 334 s on 16 vCPUs (Intel Xeon).", "r²SCAN+rVV10 single point on a slab in our DFT code, with a search for lower electronic states, 2 runs (86 to 93 atoms): 115 to 177 s each on 16 vCPUs (AMD EPYC).", "optB88-vdW single point on a slab in our DFT code, with a search for lower electronic states, 2 runs (86 to 93 atoms): 66 to 104 s each on 16 vCPUs (Intel Xeon).", "RPBE single point on a slab in our DFT code, with a search for lower electronic states, 2 runs (86 to 93 atoms): 47 to 58 s each on 16 vCPUs (AMD EPYC).", "rev-vdW-DF2 force constants of an adsorbate by finite differences in our DFT code, 2 runs (93 atoms): 394 to 466 s each on 16 vCPUs (AMD EPYC, Intel Xeon)."]}